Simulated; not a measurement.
{"formula": "VCuGa2", "space_group": "P4/mmm", "property": "relaxed structure and formation energy", "method": {"name": "r²SCAN", "program": "dft", "known_error": "On magnetic metals in our tests, it missed measured formation enthalpies by 0.08 eV per atom and volumes by 2% on average. Its competing phases and elements may have used any of our builds. Put on one zero, their energies agreed within 0.13 meV per atom in nine of ten, but about one magnetic run in fifty ended in another state."}, "notes": ["A learned potential took the relaxation's first steps, and DFT finished it. No distortion of lower symmetry was looked for, except any that an order of spins or orbitals brings, so the crystal may be unstable against one.", "The hull is built from a list of measured and predicted phases of these elements, in the same method. Most of those were relaxed by a learned potential and then loosely by DFT, which in a few left the potential's cell as it was.", "In our tests the cohesive energies of 22 transition metals missed by 0.4 eV per atom on average, and a compound carries its elements' errors in proportion.", "The states at the Fermi level are averaged over about 0.1 eV.", "The formation energy is relative to bcc V, fcc Cu and α-Ga.", "Our list of phases has no other structure of this formula, so none was compared."], "caution": "Some of these results are doubtful; see the notes after them.", "structure": {"cell": {"a": 3.865, "c": 3.609}, "sites": [["V", "1a", 0, 0, 0], ["Cu", "1c", 0.5, 0.5, 0], ["Ga", "2e", 0, 0.5, 0.5]], "relaxed_in": "r²SCAN", "before_relaxation": {"source": "a calculated one from the Alexandria database", "space_group": "P4/mmm", "cell": {"a": 3.885, "c": 3.651}, "sites": [["V", "1a", 0, 0, 0], ["Cu", "1c", 0.5, 0.5, 0], ["Ga", "2e", 0, 0.5, 0.5]]}}, "values": {"formation_energy_eV_per_atom": -0.215, "energy_above_hull_meV_per_atom": 23, "cohesive_energy_eV_per_atom": 3.78, "band_gap_eV": 0.0, "states_at_fermi_level_per_eV_per_atom": 0.2, "unenhanced_sommerfeld_coefficient_mJ_per_K2_per_mol_of_atoms": 0.47, "density_g_per_cm3": 7.82, "volume_Å3_per_atom": 13.48, "magnetic_order": "antiferromagnetic", "kind_of_order_is_decided_in_this_method": true, "net_moment_μB_per_formula_unit": 0.0, "dimensions_of_bonding": 3, "is_polar": false, "nearest_neighbours_Å": {"Cu–Ga": 2.64, "V–Ga": 2.64}, "neighbours": {"V": "8 Ga at 2.64 Å and 4 Cu at 2.73 Å [cuboctahedron]", "Cu": "8 Ga at 2.64 Å and 4 V at 2.73 Å [cuboctahedron]", "Ga": "4 V at 2.64 Å, 4 Cu at 2.64 Å and 4 Ga at 2.73 Å [cuboctahedron]"}, "shortest_distances_of_other_pairs_Å": {"V–V": 3.61, "Cu–Cu": 3.61}, "lowest_mixture_of_other_formulas": [{"formula": "V2Ga5", "space_group": "P4/mbm", "share_of_atoms": 0.389, "formation_energy_eV_per_atom": -0.305, "structure_is_from": "the Materials Project"}, {"formula": "Cu3Ga", "space_group": "P6_3/mmc", "share_of_atoms": 0.333, "formation_energy_eV_per_atom": -0.105, "structure_is_from": "the Materials Project"}, {"formula": "VGa", "space_group": "P4/mmm", "share_of_atoms": 0.278, "formation_energy_eV_per_atom": -0.301, "structure_is_by_analogy": true}], "energy_above_that_mixture_meV_per_atom": 23}, "notes_on_the_results": {"notes": ["The relaxed crystal is itself among the listed phases, one from Alexandria.", "Only some starts reach its moments, and DFT often gives such a metal moments that the real one lacks, so this one's may not be real.", "Its electrons could fill whole bands, but these overlap the next by at least 0.71 eV."]}, "run_times": {"relaxation_and_ground_state": ["The learned potential PET-OMat, first guess at the structure, which DFT may not use (4 atoms): 15 s on 4 vCPUs (Intel Xeon).", "r²SCAN single point, 14 runs: from 5 s (4 atoms, 180 k-points, spin-polarised) to 22 s (8 atoms, 384 k-points, spin-polarised, light settings) on 4 vCPUs, summing to 2.4 min.", "r²SCAN single point (8 atoms, 1,872 k-points, spin-polarised): 42 s on 16 vCPUs (Intel Xeon).", "r²SCAN relaxation, 2 runs (4 atoms, 686 k-points, 5 steps): 9 s each on 4 vCPUs (AMD EPYC).", "r²SCAN relaxation, 2 runs: 9 s (4 atoms, 3,744 k-points, 4 steps) and 9 s (8 atoms, 350 k-points, spin-polarised, 5 steps) on 16 vCPUs.", "r²SCAN single point with band energies (8 atoms, 1,872 k-points, bands at 213 k-points, spin-polarised): 19 s on 16 vCPUs (AMD EPYC).", "Together these used 33 vCPU-minutes."]}}